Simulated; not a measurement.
{"formula": "ScTiW2C3", "space_group": "Cm", "property": "plasma frequency and Fermi velocity", "method": {"name": "r²SCAN", "program": "The DFT code and BoltzTraP2 26.3.1", "known_error": "In our tests on 28 metals, its plasma frequencies missed the measured ones by 13% in the median and were mostly too high, most of all in the magnets Fe and FeSn, at 1.7 and 2.6 times the measured."}, "notes": ["BoltzTraP2 interpolated the bands from 781 irreducible k-points. The sums over the Fermi surface are at 300 K, without spin–orbit coupling. The plasma frequency is Drude's, unscreened. All electrons are taken to have one mean free path λ, which isn't calculated. Correlations that make electrons heavier are left out."], "structure": {"cell": {"a": 10.463, "b": 3.115, "c": 5.317, "beta": 104.1}, "sites": [["Sc", "2a", 0, 0, 0], ["Ti", "2a", 0.2427, 0, 0.7212], ["W", "2a", 0.4788, 0, 0.5033], ["W", "2a", 0.7543, 0, 0.2061], ["C", "2a", 0.3629, 0, 0.1044], ["C", "2a", 0.621, 0, 0.8442], ["C", "2a", 0.8641, 0, 0.6036]], "relaxed_in": "r²SCAN", "starting_structure": "a calculated one from the Open Quantum Materials Database"}, "values": {"plasma_frequency_eV": 4.13, "rms_fermi_velocity_1e5_m_per_s": 4.55, "resistivity_times_mean_free_path_1e-16_ohm_m2": 14.1, "lowest_plasma_frequency_eV": 3.14, "highest_plasma_frequency_eV": 4.57, "resistivity_times_mean_free_path_along_best_axis_1e-16_ohm_m2": 11.4, "resistivity_times_mean_free_path_along_worst_axis_1e-16_ohm_m2": 23.2}, "ground_state": {"method": "r²SCAN", "program": "dft", "energy_above_hull_meV_per_atom": 53, "magnetic_order": "none"}, "notes_on_the_results": {"notes": ["The plasma frequency is 4.57 eV along b, 4.51 at 21° from [101] and 3.14 at 16° from [10−1], with a root mean square of 4.13. On their own k-mesh, these sums have 0.38 states per eV and atom at the Fermi level.", "The resistivity times λ is 11.4 × 10⁻¹⁶ Ω m² at 21° from [101], 12.4 along b and 23.2 at 16° from [10−1], with a harmonic mean of 14.1."]}, "run_times": {"this_property": ["r²SCAN single point with band energies, 3 runs (7 atoms, 540 k-points): from 8 s (bands at 262 k-points) to 16 s (bands at 781 k-points) on 16 vCPUs (AMD EPYC), summing to 37 s.", "BoltzTraP2, band interpolation and Boltzmann transport, 2 runs (7 atoms, 3 bands): 5 s (262 irreducible k-points) and 7 s (781 irreducible k-points) on 4 vCPUs (AMD EPYC).", "Together these used 11 vCPU-minutes."]}}